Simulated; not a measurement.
{"formula": "HoRh3B2", "space_group": "P6/mmm", "property": "orbital make-up of the electronic states", "method": {"name": "r²SCAN, with Löwdin's projections of the states", "program": "our DFT code", "known_error": "In our tests on 61 crystals, our DFT code and VASP agreed within 0.05 eV on a centre and 1 point on a share nine times in ten, but another choice of orbitals often changes a share by 10 to 60% of itself, and typically moves a centre by 0.1 eV, or by 0.3 for an early metal's d and 0.7 for a metal's p."}, "notes": ["Our DFT code projects the states on free atoms' orbitals, made orthogonal by Löwdin's method, and our own script averages over energy, so counts and shares are approximate.", "A shell's centre is the mean energy of the middle 80% of its filled states, over all its element's atoms, and its marks are the means around their 10% and 90% points. Its count includes its share of the bonds, so a formally empty shell has one too.", "Energies are from the Fermi level, and states are counted down to −12 eV, or −17 for Ho 5d and B 2p. A shell may have gaps between its marks, so its centre is a mean and needn't be a level. Weight in a distant band can pull a mark far out, and the centre too.", "Densities of states are of both spins, and are converged to about 5%, except beside narrow peaks and in dips. Those at the Fermi level are averaged over about 0.1 eV, so beside a steep edge they take in its tail.", "The rest of the states lies in shells that aren't named, such as most elements' outer s, or in no orbital, as between the atoms. Most metals' empty p shells aren't projected on, so their neighbours' counts and shares take in part of that weight.", "The d shell of Ho is wide enough to take in part of the neighbours' states, so its weight in the filled states and at the Fermi level can be too high.", "The remaining notes are on the crystal's structure and ground state.", "Ho is calculated as trivalent, with its 4f electrons held in the core, so their moment and levels are left out. Its PAW file is pslibrary's, regenerated with an added f projector that was set by agreement with VASP."], "structure": {"cell": {"a": 5.378, "c": 3.11}, "sites": [["Ho", "1a", 0, 0, 0], ["Rh", "3g", 0.5, 0, 0.5], ["B", "2c", "1/3", "2/3", 0]], "relaxed_in": "r²SCAN", "starting_structure": "a calculated one from the Materials Project"}, "values": {"filled_shells": {"Ho 5d": {"electrons_per_atom": 2.0, "centre_eV": -2.99, "lower_mark_eV": -6.8, "upper_mark_eV": -0.5}, "Rh 4d": {"electrons_per_atom": 8.2, "centre_eV": -3.35, "lower_mark_eV": -6.2, "upper_mark_eV": -1.3}, "B 2p": {"electrons_per_atom": 2.4, "centre_eV": -4.38, "lower_mark_eV": -6.5, "upper_mark_eV": -1.3}}, "states_at_the_fermi_level_per_eV_per_atom": 0.35, "mean_states_per_eV_per_atom_in_ranges_from_the_fermi_level": {"−1.5 to 0 eV": 0.49, "−0.3 to 0 eV": 0.4, "0 to 0.3 eV": 0.32, "0 to 1.5 eV": 0.37}, "shares_at_the_fermi_level_percent": {"Rh 4d": 54, "B 2p": 20, "Ho 5d": 14, "the rest": 12}, "states_at_the_fermi_level_per_eV_per_atom_of_its_element": {"Ho 5d": 0.29, "Rh 4d": 0.38, "B 2p": 0.21}}, "ground_state": {"method": "r²SCAN", "program": "our DFT code", "energy_above_hull_meV_per_atom": 0, "magnetic_order_without_4f_moments": "none"}, "notes_on_the_results": {"notes": ["Within 1.5 eV of the Fermi level the density of states, per eV and atom and averaged over about 0.1 eV, is highest (1.05) at the lower end of that range. Within 1.5 eV of the Fermi level it is lowest (0.28) at +0.40 eV."]}, "run_times": {"this_property": ["Our DFT code, r²SCAN single point with density of states (6 atoms, 704 k-points, 4,116-point k-mesh for the density of states): 21 s on 4 vCPUs (AMD EPYC)."]}}